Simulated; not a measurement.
{"molecule": "Y(NCO)3", "what": "The cross section and rate for the ionisation of tris(isocyanato)yttrium by electrons, with its polarisability, in the gas", "formula": "C3N3O3Y", "ligands": {"NCO": "isocyanato"}, "about": "Each species is calculated as one molecule in vacuum, in its lowest form found. Molecules are chosen to fill series, and some have never been made.", "series": ["The ions of M(NCO)3, in the gas", "The ions of YX3, in the gas", "The ions of YCl₃₋ₙ(NCO)ₙ, in the gas"], "method": {"structure": "The lowest form found of the neutral, a singlet, from starts that the learned potential OrbMol-v2 proposed. It was relaxed in ωB97X-D3(BJ), in PySCF.", "cross_section": "The binary-encounter-Bethe (BEB) model of Kim and Rudd (Phys. Rev. A 50, 3954), a formula with no fitted constant, on the binding and kinetic energies of Hartree–Fock orbitals from PySCF 2.15.1. Those are in def2-TZVP. The level with the largest share (100%) of the orbital that ωB97X-D3(BJ)'s ion lacks is moved to ωB97M-V's vertical ionisation energy, as is any that lies above that, and the others keep Hartree–Fock's energies, which are often too deep. The rates depend strongly on those levels, so they're rougher than the peak. It's the total over all the ions that a collision gives, but leaves out excitation followed by autoionisation. Orbitals of like energies are listed together. Atoms beyond Ne have that basis uncontracted, and SBKJC core potentials, after Huo and Kim (Chem. Phys. Lett. 319, 576). Ionisation from those cores is left out.", "on_G₀W₀'s_levels": "The same sum, on ωB97X-D3(BJ)'s orbitals in that basis, with their binding energies from PySCF's G₀W₀ (density-fitted, by analytic continuation), and with no level moved. Each estimates a band of the photoelectron spectrum, without spin–orbit coupling, though beyond about 20 eV a real band often breaks up into satellites. Levels that DFT puts deeper than 40 eV only keep DFT's energies, and are marked so. A level's make-up is Löwdin's, in the free atoms' orbitals.", "dipole_and_polarisability": "ωB97M-V without its VV10 term, in PySCF, with all electrons in x2c-TZVPPall and diffuse functions. The polarisability is the electronic part alone, from the dipole in small static fields."}, "checks_against_measurements": ["On 1 measured peak cross section of a transition metal's compound, BEB on Hartree–Fock's levels is off by 0.30 Å² (2.0%), but that is too few to judge. BEB on G₀W₀'s levels is off by 9.7%.", "The rates, and the cross sections away from the peak, aren't checked.", "On 23 measured first photoelectron bands of transition metals' compounds (mostly closed shells), G₀W₀ is off by a mean of 0.25 eV (2.6%) and at most 0.7 eV, which passes the limit of 5% that was set beforehand. Their deeper levels aren't checked.", "On 16 measured polarisabilities (of hydrides, halides, three metallocenes and OsO4), ωB97M-V is off by a mean of 0.31 Å³ (3.6%), which passes the limit of 6% that was set beforehand, as do its trends. It had no case like this one, so this counts as unchecked."], "vertical_ionisation_energy_eV": {"ωB97M-V": 10.78, "PBE0-D3(BJ)": 10.08, "r²SCAN-D4": 9.63, "B2GP-PLYP-D3(BJ)": 10.45, "CCSD(T)": 10.79}, "Hartree–Fock_orbitals_[binding_eV,kinetic_eV,electrons]": [[11.8, 49.5, 2, "moved to the ionisation energy"], [12.1, 47.8, 10], [17.4, 48.8, 16], [18.4, 54.2, 2], [20.0, 69.5, 6], [33.1, 59.3, 6], [37.5, 36.6, 6], [39.6, 74.9, 6], [62.4, 24.4, 2], [309.9, 435.9, 6], [423.5, 601.8, 6], [560.6, 794.4, 6]], "BEB_cross_section_Å²": {"12 eV": 0.107, "15 eV": 1.34, "20 eV": 3.77, "30 eV": 8.59, "50 eV": 13.3, "70 eV": 15.0, "100 eV": 15.4, "200 eV": 13.2, "500 eV": 8.22, "1000 eV": 5.1}, "its_peak": {"eV": 93, "Å²": 15.5}, "BEB_rate_coefficient_for_Maxwellian_electrons_m³_per_s": {"kT = 2 eV": {"value": 1.8e-16, "with_the_methods'_highest_and_lowest_ionisation_energies": [1.8e-16, 2.4e-16]}, "kT = 3 eV": {"value": 1.8e-15, "with_the_methods'_highest_and_lowest_ionisation_energies": [1.8e-15, 2.1e-15]}, "kT = 5 eV": {"value": 1.4e-14, "with_the_methods'_highest_and_lowest_ionisation_energies": [1.4e-14, 1.5e-14]}, "kT = 10 eV": {"value": 8.4e-14, "with_the_methods'_highest_and_lowest_ionisation_energies": [8.4e-14, 8.8e-14]}}, "on_G₀W₀'s_levels": {"G₀W₀_levels_[binding_eV,kinetic_eV,electrons,make-up]": [[11.0, 52.3, 4, "60% N 2p, 37% O 2p"], [11.2, 50.9, 8, "55% N 2p, 37% O 2p"], [15.4, 55.8, 4, "47% N 2p"], [15.7, 46.3, 12, "41% O 2p, 36% C 2p"], [16.1, 56.6, 2, "43% N 2p, 26% O 2p"], [17.5, 69.9, 6, "52% O 2p"], [28.2, 61.2, 6, "42% N 2s, 26% C 2p"], [33.7, 75.6, 6, "54% O 2s"], [34.1, 36.7, 6, "94% Y 4p"], [55.4, 24.5, 2, "97% Y 4s", "DFT's"], [283.1, 435.2, 6, "99% C 1s", "DFT's"], [392.2, 601.3, 6, "100% N 1s", "DFT's"], [524.0, 793.7, 6, "100% O 1s", "DFT's"]], "BEB_cross_section_Å²": {"12 eV": 0.38, "15 eV": 1.78, "20 eV": 5.23, "30 eV": 10.6, "50 eV": 15.9, "70 eV": 17.6, "100 eV": 17.9, "200 eV": 15.1, "500 eV": 9.3, "1000 eV": 5.75}, "its_peak": {"eV": 89, "Å²": 18.0}, "BEB_rate_coefficient_for_Maxwellian_electrons_m³_per_s": {"kT = 2 eV": 2.7e-16, "kT = 3 eV": 2.5e-15, "kT = 5 eV": 1.9e-14, "kT = 10 eV": 1.1e-13}, "agreement": "Its first level, at 10.92 eV, is 1% above ωB97M-V's vertical ionisation energy. Its peak is 16% above that on Hartree–Fock's levels, and its rate at kT = 3 eV is 41% above theirs."}, "in_ωB97M-V": {"dipole_moment_D": 0.03, "mean_polarisability_Å³": 15.4}, "atoms_in_ωB97X-D3(BJ)_Å": "Y 0.000 0.000 0.000; O 4.208 -0.252 -1.632; C 3.120 -0.189 -1.209; N 1.999 -0.124 -0.773; O -2.122 3.988 0.169; C -1.572 2.957 0.120; N -1.007 1.895 0.070; O -2.078 -3.730 1.485; C -1.542 -2.764 1.103; N -0.989 -1.769 0.709", "run_times": ["ωB97X-D3(BJ) relaxations of a neutral species, with its vibrations, and its single points in four functionals and with spin–orbit coupling, and its ions at that structure, its Hartree–Fock orbitals and its dipole in small fields, in PySCF (10 atoms): 1,170 s on 8 vCPUs (Intel Xeon).", "ωB97X-D3(BJ) single points of a neutral and its cation, with the neutral's Hartree–Fock orbitals and G0W0 levels, in PySCF (10 atoms): 134 s on 8 vCPUs (Intel Xeon)."]}